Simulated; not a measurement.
{"material": "amorphous Nb₆₂Ti₂₃Zr₁₅ oxide", "nominal_atomic_percent": {"Nb": 18.73, "O": 69.79, "Ti": 6.95, "Zr": 4.53}, "how_its_cells_were_made": "The learned potential PET-MAD-S 1.6 cooled 6 melts of about 100 atoms (starting temperature 3100 to 3600 K) at 68 to 80 K/ps, with its pressure corrected to DFT's, to 45% of their starting temperature, and then to 300 K in a few ps. VASP, in r²SCAN+rVV10 without spin, then relaxed each glass's atoms and volume at 0 K. Springs kept the hot anions from pairing. So fast a quench leaves more disorder than a real glass has, and the composition may really crystallise or unmix.", "cells": 6, "density": {"method": "The volume that VASP's r²SCAN+rVV10 gave after the learned potential's quench.", "known_error": "It was 4% from the measured density (root mean square) in 45 oxide glasses and dense films.", "g_per_cm3": 4.46}, "thermal_conductivity": {"method": "Calculated by the harmonic theory of Allen and Feldman, in r²SCAN+rVV10 without spin, by our plane-wave PAW DFT code. That relaxed each cell's atoms again at its volume, to 0.003 eV/Å, and found its force constants by perturbation theory, at 500 eV and Γ. They were interpolated to 4×4×4 wavevectors, with the long-ranged forces of the Born charges. A mode's diffusivity sums its couplings to the others by the heat flux, and we gave that sum's delta function a Gaussian's standard deviation of 1.1 to 1.2 meV, which is four spacings of the lower half of the modes. The modes have Bose–Einstein statistics, and the structure is frozen at every temperature. Anharmonicity, the long free paths of sound waves, any electrons' heat and a film's interfaces are left out.", "known_error": "It usually reads low, and it failed its check on films. For about 55 bulk oxide glasses at room temperature, it gave a median 0.8 of the measured value, and 0.65 to 1.1 for eight in ten. About a quarter of those were measured as diffusivities, which we multiplied by our own heat capacities. For 19 oxide and nitride films the median was 0.8 too, but that range was 0.5 to 1.6, and it predicted the changes between one laboratory's films no better than assuming none. In–Zn and In–Ga–Zn oxides read 0.45 to 0.75, and no oxide of Hf or Zr could be checked. Other temperatures are nearly unchecked, and the cold values can be much lower still, as Si₃N₄'s was at 100 K.", "numerical_tests": "In tests on three to fourteen oxide cells each, other k-points, a higher cutoff or HSE06 moved the value at 300 K by under 2%. Twice the atoms moved Al₂O₃'s by 2%, and SiO₂'s by −1 ± 8%. VASP's force constants, with our own sum, agreed within 3% in two cells.", "cautions": ["Some of these results are doubtful; see the notes after them."], "at_300_k_w_per_m_k": 0.882, "its_standard_error_over_the_cells": 0.03, "by_cell_at_300_k_w_per_m_k": {"1": 0.832, "2": 0.829, "3": 0.902, "4": 0.878, "5": 0.824, "6": 1.03}, "thermal_diffusivity_at_300_k_mm2_per_s": 0.386, "by_temperature_w_per_m_k": {"100 K": 0.441, "150 K": 0.611, "200 K": 0.732, "250 K": 0.819, "300 K": 0.882, "400 K": 0.965, "500 K": 1.01, "600 K": 1.04}, "notes_on_the_results": {"cautions": ["In cells 1 and 4, some interpolated modes away from Γ are imaginary, and are left out.", "In cell 6, halving or doubling the Gaussian changes the value at 100 K by 12%."]}}, "minimum_thermal_conductivity": {"method": "Cahill and Pohl's formula, for comparison, with the speeds of sound from Voigt's averages of VASP's r²SCAN+rVV10 elastic constants. For those a learned potential proposed how the ions follow a strain.", "known_error": "For about 75 oxides and nitrides, the value at 300 K was a median 1.0 times the measured one, and 0.7 to 1.6 for eight in ten. Such cells' Young's moduli average about a fifth under the measured ones, so the speeds are probably a tenth low.", "longitudinal_and_transverse_speeds_km_per_s": [5.02, 2.74], "at_300_k_w_per_m_k": 0.93, "at_high_temperature_w_per_m_k": 1.0}, "thermodynamics": {"method": "Our harmonic sums over the same r²SCAN+rVV10 modes of our DFT code, at constant volume.", "known_error": "They weren't checked against measurements. They leave out anharmonicity, expansion, the glass transition and the configurational entropy.", "heat_capacity_j_per_g_k": {"100 K": 0.204, "150 K": 0.315, "200 K": 0.4, "250 K": 0.464, "300 K": 0.512, "400 K": 0.574, "500 K": 0.61, "600 K": 0.633}, "vibrational_entropy_at_300_k_j_per_k_and_mole_of_atoms": 18.9, "zero_point_energy_mev_per_atom": 71.9}, "vibrations": {"method": "Our sums over the same harmonic r²SCAN+rVV10 modes and Allen–Feldman diffusivities of our DFT code, with the cells pooled. A participation ratio is 1 where all atoms share a mode's energy equally.", "known_error": "They weren't checked against measurements. In four cells of various glasses, VASP's wavenumbers agreed within about 5 cm⁻¹ (root mean square). So small a cell describes the lowest band poorly, and overstates a localised mode's participation ratio.", "columns": ["per cent of the modes", "their mean diffusivity in mm²/s", "per cent of the conductivity at 300 K", "their mean participation ratio at Γ", "per cent of the infrared intensity at Γ, by the Born charges of every cell"], "by_wavenumber_per_cm": {"0 to 100": [7.6, 0.719, 18.9, 0.32, 0.8], "100 to 200": [17.1, 0.461, 26.4, 0.42, 5.6], "200 to 300": [18.4, 0.373, 21.4, 0.45, 15.0], "300 to 400": [15.5, 0.307, 13.3, 0.42, 14.7], "400 to 500": [13.1, 0.248, 7.9, 0.34, 15.5], "500 to 600": [9.0, 0.254, 4.6, 0.27, 20.3], "600 to 700": [7.9, 0.266, 3.5, 0.25, 16.3], "700 to 800": [3.9, 0.33, 1.7, 0.27, 6.0], "800 to 900": [4.6, 0.371, 1.8, 0.22, 4.2], "900 to 1000": [2.9, 0.215, 0.5, 0.12, 1.5], "1000 to 1100": [0.1, 0.02, 0.0, 0.05, 0.0]}}, "dielectric_response": {"method": "Perturbation theory in r²SCAN+rVV10 by our DFT code, on a shifted 2×2×2 mesh, with the ions' part from the harmonic modes at Γ. One soft mode can dominate that part in a cell, so these are medians over every cell.", "known_error": "These weren't themselves checked against measurements. In 356 oxide cells both constants were a median 2% above those of a method in VASP, whose static constant erred by about 25% against measured oxides. That one was 1.6 to 1.8 times too high for five of nine films with much La or Zr, and only 0.4 to 0.6 of the four highest measured constants, those of Nb₂O₅, SrTa₂O₆, LaLuO₃ and a bismuth borate.", "electronic_dielectric_constant": 4.72, "static_dielectric_constant": 26.3, "mean_born_charges_e": {"Nb": 6.27, "O": -2.56, "Ti": 5.16, "Zr": 5.69}}, "run_times": ["r²SCAN+rVV10 relaxation, perturbation theory with a field and Allen–Feldman sums in our DFT code, 6 runs (96 to 103 atoms): 534 to 685 s each on 16 vCPUs (AMD EPYC)."]}